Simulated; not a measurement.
{"material": "amorphous Sc₀.₈Ti₀.₂O₀.₉₇N₀.₄₂ on SiGe", "family": "amorphous insulators on silicon, germanium and other cubic channels", "design": {"channel": "SiGe", "host": "Sc", "guest": "Ti", "share": 0.2, "nitrogen": 0.3}, "what": "one cell of amorphous Sc₀.₈Ti₀.₂O₀.₉₇N₀.₄₂", "formula": "Sc37Ti9N19O45", "method": "Quenched from the melt with the learned potential PET-MAD, which also gave the vibrations, and relaxed with its cell in r²SCAN (our DFT code). The gap with vibrations is from one snapshot, so its difference from the gap at rest is noisy. A gap is at Γ. It passes over one filled level for every 20 anions, and up to as many empty ones that are spread over fewer than ten atoms. The optical permittivity is from r²SCAN in VASP.", "check_against_measurements": {"summary": "This method failed its check, against internal photoemission from one group on 12 channels and photoemission from seven groups on silicon. Between channels, a change in the insulator's conduction edge over the channel's valence edge was 0.68 eV off (root mean square), where 0.5 was allowed and predicting no change gives 0.70. A change of insulator was 0.69 eV off for electrons, against 0.64, and 0.87 for holes, against 0.92. Without silica, both were about twice as far off as predicting no change. Against internal photoemission, the conduction edges of insulators other than silica lay 0.5 eV too low on silicon, on average, and 0.5 eV too high on germanium. Barriers for holes were 0.7 eV too high on average, and Al₂O₃'s and HfO₂'s on silicon 0.9 to 2.3 eV too high. Nine of the alloy channels weren't compared, SiGe among them. The channel's gap, which the barrier for electrons subtracts, is unchecked, as are the density, the permittivity and the bonds.", "properties": {}}, "caveats": ["By our own rule, a cell is partly crystallised if its cations' strongest Bragg peak is over half a perfect crystal's. Glassy ones have 0.15 to 0.4 of it, and some lie between.", "The hybrid's gaps of these glasses can miss those of real films by about 2 eV either way. Silica's is 9.9 eV against a measured 8.9 (Afanas'ev and Stesmans, 2000)."], "quench_ps": 13.8, "partly_crystallised": false, "density_g_cm3": 3.697, "optical_permittivity_zz": 5.28, "gap_ev": {"r2scan": 2.807, "hse06": 3.689, "dielectric_dependent_pbe0": 3.889, "dielectric_dependent_pbe0_with_vibrations": 3.965}, "cations": {"Sc": {"anions_around": 5.919, "median_bond_angstrom": 2.146}, "Ti": {"anions_around": 4.778, "median_bond_angstrom": 1.92}}, "largest_force_left_ev_angstrom": 0.035, "structure_from_learned_potential": {"lattice_angstrom": [[11.173, 0.0, 0.0], [0.0, 11.173, 0.0], [0.0, 0.0, 11.173]], "sites_fractional": [["O", 0.0543, 0.9839, 0.2864], ["Sc", 0.4396, 0.7276, 0.2909], ["O", 0.8797, 0.7172, 0.4006], ["N", 0.7186, 0.2219, 0.031], ["N", 0.3685, 0.6826, 0.128], ["Sc", 0.3547, 0.1189, 0.0312], ["Sc", 0.8827, 0.2379, 0.8987], ["Sc", 0.2325, 0.8495, 0.1079], ["Sc", 0.7241, 0.7357, 0.2932], ["O", 0.0297, 0.17, 0.9841], ["Sc", 0.3319, 0.1004, 0.5717], ["O", 0.7037, 0.2876, 0.5979], ["N", 0.5955, 0.6029, 0.2678], ["O", 0.208, 0.2025, 0.6536], ["O", 0.4925, 0.1748, 0.5989], ["Ti", 0.2161, 0.6013, 0.5033], ["Sc", 0.7222, 0.0488, 0.2354], ["N", 0.071, 0.5467, 0.4294], ["Ti", 0.0477, 0.0725, 0.1321], ["O", 0.2513, 0.2052, 0.9179], ["Sc", 0.1691, 0.5935, 0.81], ["Sc", 0.571, 0.2377, 0.7424], ["Sc", 0.0383, 0.0941, 0.436], ["O", 0.5338, 0.3846, 0.3618], ["N", 0.7865, 0.8245, 0.6347], ["N", 0.515, 0.1041, 0.8804], ["O", 0.7217, 0.5602, 0.0289], ["Sc", 0.4012, 0.5035, 0.7312], ["N", 0.7209, 0.5166, 0.4622], ["O", 0.6954, 0.6317, 0.7513], ["Ti", 0.6677, 0.0872, 0.957], ["Sc", 0.8623, 0.9719, 0.7422], ["O", 0.5284, 0.7258, 0.5351], ["O", 0.5815, 0.8544, 0.2612], ["O", 0.842, 0.7246, 0.1516], ["Sc", 0.8515, 0.2768, 0.1777], ["N", 0.2279, 0.4999, 0.6432], ["Sc", 0.1316, 0.8705, 0.6609], ["N", 0.7029, 0.2639, 0.2786], ["O", 0.6383, 0.0581, 0.3954], ["Sc", 0.0524, 0.3912, 0.3233], ["O", 0.0451, 0.9058, 0.5034], ["O", 0.1388, 0.7558, 0.2422], ["O", 0.0826, 0.2345, 0.2091], ["Sc", 0.5969, 0.2269, 0.4516], ["Sc", 0.877, 0.6779, 0.7437], ["Sc", 0.1267, 0.1404, 0.8025], ["Sc", 0.5431, 0.5826, 0.0855], ["N", 0.2175, 0.0807, 0.4262], ["O", 0.0326, 0.9044, 0.0733], ["O", 0.4495, 0.5491, 0.9183], ["Sc", 0.9705, 0.83, 0.2341], ["O", 0.193, 0.7454, 0.9533], ["Sc", 0.1489, 0.3216, 0.0431], ["Sc", 0.3859, 0.3818, 0.9619], ["N", 0.2442, 0.7704, 0.5392], ["O", 0.4422, 0.3413, 0.8003], ["Ti", 0.7102, 0.3968, 0.9803], ["Ti", 0.7009, 0.4514, 0.3128], ["O", 0.9812, 0.2505, 0.7493], ["O", 0.215, 0.4519, 0.9254], ["O", 0.8438, 0.8387, 0.8645], ["O", 0.5303, 0.4819, 0.6177], ["Sc", 0.7109, 0.4711, 0.6465], ["Sc", 0.2095, 0.8989, 0.3901], ["O", 0.327, 0.6754, 0.7648], ["N", 0.9929, 0.2768, 0.4707], ["O", 0.0563, 0.7229, 0.7387], ["O", 0.3454, 0.89, 0.2597], ["O", 0.5203, 0.076, 0.1494], ["Sc", 0.7587, 0.7431, 0.9886], ["O", 0.7136, 0.3665, 0.8198], ["Sc", 0.8645, 0.8909, 0.4858], ["Sc", 0.5304, 0.894, 0.0922], ["O", 0.552, 0.3982, 0.0681], ["O", 0.2178, 0.0429, 0.1194], ["Ti", 0.6348, 0.7584, 0.6629], ["O", 0.8871, 0.0996, 0.178], ["O", 0.8153, 0.909, 0.3118], ["O", 0.8825, 0.0594, 0.5659], ["Ti", 0.3886, 0.8266, 0.6059], ["Sc", 0.8773, 0.2341, 0.6004], ["O", 0.8883, 0.5393, 0.6253], ["N", 0.3365, 0.2818, 0.1244], ["Sc", 0.0278, 0.822, 0.9097], ["N", 0.8725, 0.4635, 0.2754], ["Sc", 0.2241, 0.5945, 0.2256], ["O", 0.6999, 0.9497, 0.0536], ["O", 0.9347, 0.6455, 0.9318], ["O", 0.4364, 0.1792, 0.3492], ["O", 0.1004, 0.4788, 0.1533], ["O", 0.4108, 0.9394, 0.4891], ["Sc", 0.9203, 0.5431, 0.0911], ["Sc", 0.5093, 0.5376, 0.449], ["Sc", 0.5228, 0.2698, 0.201], ["Sc", 0.4776, 0.0051, 0.3367], ["O", 0.7688, 0.106, 0.8212], ["Sc", 0.3859, 0.7175, 0.9283], ["N", 0.3373, 0.5971, 0.3799], ["Ti", 0.4315, 0.9666, 0.8185], ["O", 0.3797, 0.9125, 0.9772], ["N", 0.3069, 0.9599, 0.7044], ["O", 0.2207, 0.3492, 0.3976], ["Ti", 0.8984, 0.56, 0.4501], ["Sc", 0.1483, 0.344, 0.5646], ["O", 0.5757, 0.7469, 0.0004], ["N", 0.0419, 0.9716, 0.7894], ["Sc", 0.2644, 0.2132, 0.2975], ["N", 0.5191, 0.8466, 0.7496], ["N", 0.8813, 0.3823, 0.0175]]}, "structure_after_r2scan": {"lattice_angstrom": [[11.028, 0.14, -0.211], [0.14, 11.27, 0.155], [-0.211, 0.155, 11.139]], "sites_fractional": [["O", 0.0778, 0.9707, 0.2724], ["Sc", 0.4412, 0.7258, 0.2953], ["O", 0.8499, 0.7102, 0.4229], ["N", 0.7266, 0.2162, 0.0394], ["N", 0.3715, 0.686, 0.128], ["Sc", 0.3588, 0.1225, 0.032], ["Sc", 0.8785, 0.243, 0.8908], ["Sc", 0.2368, 0.8465, 0.1062], ["Sc", 0.7309, 0.7283, 0.281], ["O", 0.0245, 0.1677, 0.9844], ["Sc", 0.3312, 0.0991, 0.5687], ["O", 0.7023, 0.2837, 0.6064], ["N", 0.5968, 0.5955, 0.2771], ["O", 0.217, 0.2067, 0.6569], ["O", 0.4993, 0.1606, 0.6066], ["Ti", 0.2124, 0.6051, 0.4996], ["Sc", 0.7284, 0.0554, 0.2332], ["N", 0.066, 0.5439, 0.4329], ["Ti", 0.0563, 0.07, 0.1259], ["O", 0.2465, 0.2128, 0.9191], ["Sc", 0.1744, 0.6034, 0.807], ["Sc", 0.5727, 0.2391, 0.7448], ["Sc", 0.023, 0.0967, 0.4061], ["O", 0.5337, 0.3704, 0.3645], ["N", 0.7757, 0.8336, 0.633], ["N", 0.5126, 0.1088, 0.8875], ["O", 0.721, 0.5568, 0.0268], ["Sc", 0.41, 0.512, 0.7305], ["N", 0.7328, 0.4876, 0.4696], ["O", 0.6962, 0.6344, 0.7553], ["Ti", 0.6719, 0.0889, 0.9592], ["Sc", 0.8489, 0.9796, 0.7352], ["O", 0.5161, 0.7247, 0.5503], ["O", 0.5825, 0.8454, 0.2659], ["O", 0.85, 0.7166, 0.1442], ["Sc", 0.8583, 0.2743, 0.181], ["N", 0.2338, 0.5064, 0.6424], ["Sc", 0.1133, 0.8805, 0.6458], ["N", 0.7087, 0.2527, 0.2878], ["O", 0.657, 0.0369, 0.4041], ["Sc", 0.0527, 0.3968, 0.3231], ["O", 0.0215, 0.9171, 0.4879], ["O", 0.1373, 0.7423, 0.2228], ["O", 0.0883, 0.2364, 0.2088], ["Sc", 0.6049, 0.2109, 0.4596], ["Sc", 0.8769, 0.6838, 0.7419], ["Sc", 0.1271, 0.1422, 0.797], ["Sc", 0.5435, 0.5814, 0.0906], ["N", 0.2061, 0.0857, 0.4266], ["O", 0.0283, 0.9121, 0.0625], ["O", 0.4458, 0.5542, 0.9219], ["Sc", 0.9754, 0.8325, 0.2201], ["O", 0.1986, 0.751, 0.9448], ["Sc", 0.1456, 0.3228, 0.0431], ["Sc", 0.383, 0.3866, 0.9619], ["N", 0.2316, 0.7733, 0.5375], ["O", 0.4459, 0.3486, 0.8044], ["Ti", 0.7118, 0.3971, 0.9845], ["Ti", 0.7067, 0.438, 0.3171], ["O", 0.9811, 0.2544, 0.745], ["O", 0.2109, 0.4596, 0.9274], ["O", 0.84, 0.8449, 0.8621], ["O", 0.5342, 0.4787, 0.6175], ["Sc", 0.7142, 0.4678, 0.6552], ["Sc", 0.2161, 0.9076, 0.3903], ["O", 0.334, 0.6855, 0.7562], ["N", 0.9957, 0.2783, 0.4628], ["O", 0.054, 0.732, 0.735], ["O", 0.3464, 0.8892, 0.2607], ["O", 0.5226, 0.0744, 0.1597], ["Sc", 0.7613, 0.7355, 0.9784], ["O", 0.7151, 0.3651, 0.8244], ["Sc", 0.8321, 0.9088, 0.4756], ["Sc", 0.536, 0.8966, 0.0952], ["O", 0.5568, 0.3973, 0.077], ["O", 0.2212, 0.044, 0.1108], ["Ti", 0.6289, 0.7644, 0.6695], ["O", 0.9043, 0.1031, 0.2149], ["O", 0.8204, 0.8991, 0.2937], ["O", 0.8655, 0.0682, 0.5599], ["Ti", 0.3749, 0.8211, 0.6163], ["Sc", 0.8804, 0.2374, 0.5911], ["O", 0.8919, 0.54, 0.6368], ["N", 0.3374, 0.2837, 0.1268], ["Sc", 0.0273, 0.83, 0.9012], ["N", 0.8675, 0.4574, 0.2639], ["Sc", 0.231, 0.5899, 0.2146], ["O", 0.7035, 0.9543, 0.0599], ["O", 0.9318, 0.646, 0.925], ["O", 0.441, 0.1652, 0.3595], ["O", 0.0999, 0.4776, 0.1518], ["O", 0.4006, 0.9361, 0.4911], ["Sc", 0.9232, 0.54, 0.0883], ["Sc", 0.5064, 0.5214, 0.4434], ["Sc", 0.5215, 0.267, 0.2076], ["Sc", 0.4875, 0.9928, 0.3449], ["O", 0.761, 0.1134, 0.8197], ["Sc", 0.3924, 0.7281, 0.9225], ["N", 0.3354, 0.5951, 0.3788], ["Ti", 0.4294, 0.9746, 0.8187], ["O", 0.3822, 0.9178, 0.9774], ["N", 0.2984, 0.9601, 0.7041], ["O", 0.227, 0.3497, 0.4004], ["Ti", 0.894, 0.5577, 0.4667], ["Sc", 0.1526, 0.3469, 0.5635], ["O", 0.5797, 0.7478, 0.0096], ["N", 0.0339, 0.9781, 0.7804], ["Sc", 0.2649, 0.2146, 0.3019], ["N", 0.5176, 0.8501, 0.7637], ["N", 0.8849, 0.3798, 0.0153]]}, "run_times": ["r²SCAN and HSE06 on the channel's crystal in our DFT code (8 atoms): 40 s on 16 vCPUs (AMD EPYC).", "melt, quench and vibrations of the glass with PET-MAD, 6 runs (110 atoms): 1,039 to 2,743 s each on 4 vCPUs (AMD EPYC, Intel Xeon).", "r²SCAN relaxation of the glass in our DFT code, 6 runs (110 atoms): 439 to 828 s each on 16 vCPUs (Intel Xeon).", "levels of the glass in our DFT code, once with HSE06 and twice with dielectric-dependent PBE0, 6 runs (110 atoms): 447 to 686 s each on 16 vCPUs (AMD EPYC, Intel Xeon).", "melt and quench of the insulator on the channel with PET-MAD, 10 runs (231 atoms): 838 to 1,572 s each on 16 vCPUs (AMD EPYC, Intel Xeon).", "r²SCAN relaxation of the stack in our DFT code, 10 runs (231 atoms): 245 to 659 s each on 16 vCPUs (AMD EPYC, Intel Xeon)."]}